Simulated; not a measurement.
{"formula": "SrSnO3", "space_group": "Imma", "property": "point defect", "of": {"defect": "interstitial Sn"}, "method": {"name": "r²SCAN supercell at one k-point, searched from several starting structures in PBEsol, corrected for its size, and set against HSE06's band edges", "program": "VASP 6.6.1, with our DFT code for the band edges and the permittivity, and pydefect 0.10.1 for the correction", "known_error": "This sort of defect wasn't checked systematically, but donors' levels deeper than 0.1 eV were 0.4 eV from measured ones on average, and anion vacancies' 0.6 eV; formation energies were 0.5 eV off for Schottky and Frenkel pairs, nearly all in halides, and a like calculation of neutral oxygen vacancies was 0.8 eV off."}, "notes": ["Charges from +4 to 0 were calculated, in a supercell of 60 atoms whose images lie 9.9 Å apart. There, at one mean-value k-point, away from Γ, VASP relaxed 32 defect structures with PBEsol, and then, with r²SCAN, the best at each charge that the defect held. A relaxation stops, often at its first step in the second functional, once it is predicted to gain under 4 meV more in the first or 8 meV in the second, and that gain is counted. One that runs out of steps may have up to 50 meV left. The size correction (after Kumagai and Oba) uses a static permittivity of 13 to 22 by axis.", "Each charge's spin was chosen at a k-point that splits degenerate levels, and in PBEsol unless another came close there, so a higher one may be the true one. Only its likeliest places were calculated, so a lower one may have been missed. Only the nearest neighbours are listed, so longer bonds may be left out.", "The remaining notes are on the crystal's structure and ground state.", "The gap in r²SCAN is typically 20 to 30% too narrow, by our tests."], "caution": "Some of these results are doubtful; see the notes after them.", "values": {"stable_charges": null, "transition_levels": null, "formation_energy_with_fermi_level_at_valence_band_top_eV": null, "formation_energy_with_fermi_level_in_mid_gap_eV": null}, "structure": {"cell": {"a": 5.717, "b": 8.051, "c": 5.763}, "sites": [["Sr", "4e", 0, 0.25, 0.4927], ["Sn", "4a", 0, 0, 0], ["O", "4e", 0, 0.25, 0.9268], ["O", "8g", 0.25, 0.0402, 0.25]], "relaxed_in": "r²SCAN", "starting_structure": "a calculated one from the Materials Project"}, "ground_state": {"method": "r²SCAN", "program": "our DFT code", "energy_above_hull_meV_per_atom": 0, "magnetic_order": "none"}, "notes_on_the_results": {"notes": ["The band edges are HSE06's, by our DFT code, 3.5 eV apart. Aligned by the mean electrostatic potential, HSE06's valence-band top lies 0.81 eV below r²SCAN's, and its conduction-band bottom 0.08 eV above r²SCAN's, whose gap is 2.58 eV with the supercell's settings. These values leave out spin–orbit coupling, which hardly changes the ground state's gap. Unless it is said below, a deep level stays put while those edges move, so its depth changes by that edge's shift.", "The defect's levels aren't settled, since at a charge of +4 the whole cell rearranged. Started from the same rearrangement, the perfect supercell falls by 0.15 eV in PBEsol, so at the search's rough settings the crystal itself isn't stable.", "The study goes on without counting those runs of the defect, so none of the numbers below is settled. As the Fermi level rises through the gap, the defect's charge goes from +4 to +3, then +2, then +1, then 0. (+4/+3) lies 1.64 eV above the valence-band top and 1.83 eV below the conduction-band bottom. (+3/+2) lies 1.93 eV above the valence-band top and 1.54 eV below the conduction-band bottom. (+2/+1) is shallow: no deeper state of its electron was found, and a hydrogen-like model with a calculated band mass of 0.34 free-electron masses binds it by roughly 0.066 eV. (+1/0) is shallow: no deeper state of its electron was found, and a hydrogen-like model with a calculated band mass of 0.34 free-electron masses binds it by roughly 0.017 eV.", "At a charge of +2, it has 4 O at 2.16 to 2.22 Å, and one Sr atom has moved 1.3 Å away from it. At a charge of +3, with one unpaired electron and 43% of the atoms' spin on one Sn, it has 5 O at 2.05 to 2.49 Å, and one Sr atom has moved 1.2 Å away from it. At a charge of +4, it has 5 O at 1.99 to 2.12 Å, and one Sr atom has moved 1.0 Å away from it.", "Formation energy, not settled: 4.61 eV with the Fermi level in mid-gap (−2.24 eV at the valence-band top and 8.19 eV at the conduction-band bottom), under the conditions of growth that favour the defect most, with a chemical potential, counted from the element at 0 K, of 0.00 eV for Sn, in equilibrium with elemental Sn. Under the conditions that favour it least, it costs 4.08 eV more. Where the energy is below zero, the defect would form until it had moved the Fermi level.", "At a charge of +4 the defect can capture an electron from the conduction-band bottom, which frees 1.83 eV. Its luminescence isn't settled, since its levels aren't, so these numbers are only for information. The atoms then rearrange, by 51.4 amu^½ Å in mass-weighted distance, and give 1.46 eV to phonons, so the emission peaks at 0.37 eV. Of that relaxation, 0.51 eV is the correction for the cell's size, mostly for the ions' polarisation beyond it. The motion and its forces are only those within the cell. An atom moves by 1.5 Å or more, so that distance is too long if a like site lies nearer. By the forces that set off that motion, the phonons' mean energy is 37 meV, and so the Huang–Rhys factor is 40. That makes the band 0.54 eV wide at half its height in the cold, and 0.70 eV at 300 K. The two states' parabolas cross 0.02 eV up, which is the classical barrier to capture without light. Any error in HSE06's gap passes into these energies.", "At a charge of +4 and 0 at least one starting structure didn't settle, or rearranged the whole cell, and is left out. No run was made at a negative charge, since the search stops where PBEsol shows no level of the defect's own for more electrons, so such a state isn't ruled out. No search was made for a distortion that traps its electron on the host's atoms, and one so light is taken to stay free.", "These further numbers aren't settled. Another state at a charge of +4 isn't counted, since the whole cell rearranged. If it is counted, then by r²SCAN's own states, at +4, +3, +2 and 0, (+4/+2) lies 1.23 eV below the conduction-band bottom. A rearranged cell's energy may include the 0.15 eV that the perfect supercell gains too. The formation energy in mid-gap is then 3.78 eV, under the conditions of growth that favour the defect most.", "Another form of this crystal is 4 meV per atom lower, so this one may be unstable to a distortion that this supercell can't hold."]}, "run_times": {"this_property": ["Our DFT code, r²SCAN single point (10 atoms, 4×4×4 k-mesh): 7 s on 4 vCPUs (AMD EPYC).", "Our DFT code, HSE06 single point with band energies (10 atoms, 4×4×4 k-mesh, bands at 1 k-point): 32 s on 16 vCPUs (AMD EPYC).", "Our DFT code, r²SCAN single point with band energies (10 atoms, 5×5×5 k-mesh, bands at 4 k-points): 8 s on 4 vCPUs (AMD EPYC).", "Our DFT code, r²SCAN DFPT Γ-point phonons, permittivity and Born charges with their ground state (10 atoms, 5×5×5 k-mesh, further k-points of its own for the field's response): 25 s on 16 vCPUs (AMD EPYC).", "pydefect, finite-size charge corrections, 29 runs: 2 to 3 s each on 4 vCPUs (AMD EPYC), summing to 69 s.", "Its runs, timed or not, include those on the perfect crystal, and any on an element, but not those behind its hull of competing phases."]}}